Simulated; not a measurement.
{"formula": "ZnAlON", "space_group": "Pmc2_1", "property": "effective masses", "method": {"name": "r²SCAN without spin–orbit coupling or phonons, as the bare bands' conductivity masses, averaged over each edge's carriers at 300 K", "program": "The DFT code and BoltzTraP2 26.3.1", "known_error": "In our tests against HSE06 with spin–orbit coupling, r²SCAN's mean masses were 8% off for the electrons of 12 semiconductors and 13% off for the holes of nine, which were mostly too light."}, "notes": ["A carrier's mass is the harmonic mean over directions.", "The distance to the next band is the least at one k-point, among the states within 0.1 eV of the edge.", "The remaining notes are on the crystal's structure and ground state.", "The gap of an oxide of Zn, Cd, In or tetravalent Sn in r²SCAN is often half the real one."], "structure": {"cell": {"a": 3.161, "b": 5.446, "c": 5.157}, "sites": [["Zn", "2a", 0, 0.1806, 0], ["Al", "2b", 0.5, 0.3437, 0.4848], ["O", "2a", 0, 0.1888, 0.5871], ["N", "2b", 0.5, 0.347, 0.1282]], "relaxed_in": "r²SCAN", "starting_structure": "a calculated one from the Open Quantum Materials Database"}, "values": {"electron_mass_mₑ": 0.3, "electron_density_of_states_mass_mₑ": 0.29, "effective_density_of_conduction_states_at_300_K_per_cm3": 4e+18, "conduction_bottom_at": "Γ", "distance_to_the_next_conduction_band_eV": 3.07, "hole_mass_mₑ": 1.0, "hole_masses_by_direction_mₑ": {"along a": 0.39, "along c": 3.3, "along b": 40}, "hole_density_of_states_mass_mₑ": 3.0, "effective_density_of_valence_states_at_300_K_per_cm3": 1.3e+20, "valence_top_at": "Γ", "distance_to_the_next_valence_band_eV": 0.17}, "ground_state": {"method": "r²SCAN", "program": "dft", "energy_above_hull_meV_per_atom": 59, "magnetic_order": "none"}, "notes_on_the_results": {"notes": ["The remaining notes are on the crystal's structure and ground state.", "The crystal lies 59 meV per atom above another structure of this formula, one from OQMD in space group Pmc2_1 too but with its atoms arranged differently."]}, "run_times": {"this_property": ["r²SCAN single point with band energies, 5 runs (8 atoms, 90 k-points): from 10 s (bands at 193 k-points) to 23 s (bands at 320 k-points) on 4 vCPUs (AMD EPYC), summing to 69 s.", "BoltzTraP2, band interpolation and Boltzmann transport (8 atoms, 3 bands, 535 irreducible k-points): 5 s on 4 vCPUs (AMD EPYC).", "Together these used 4.9 vCPU-minutes."]}}